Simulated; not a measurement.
{"conductor": "Ni (fcc)", "space_group": "Fm-3m (225)", "shape": "a free-standing (100) film", "atoms_in_the_bare_cut's_repeat": "Ni17", "nominal_thickness_nm_at_PBEsol's_lattice": 2.94, "series": ["The (100) films of Ni (fcc)", "Conductors' bare films of about 3 nm in thickness"], "about": "The ballistic conductance counts the channels that are open along the current, with the atoms at rest. It's the most that this perfect periodic structure could pass, with ideal contacts, and isn't a resistivity: a real line conducts far less once it's longer than a mean free path, and roughness can scatter its surface's states most.", "method": "Plane-wave PAW DFT in VASP, in PBEsol, r²SCAN and RPBE, at 450 eV, with the datasets Ni, about 15 Å of vacuum and no dipole correction. The structure is PBEsol's, and in r²SCAN and RPBE it's scaled evenly to that method's own bulk volume, without being relaxed again. The self-consistent run, which gives the work function, has a Gaussian smearing of 0.06 eV, and k-points that span 60 Å or more. In its fixed potential we took the bands and their slopes at 190 k-points in PBEsol. Our own script then continued each level linearly across its cell of that mesh, found the chemical potential at 300 K, and averaged the number of open channels over the electrons' energies. The bulk's values are calculated likewise, along the same direction. The nominal thickness is that of a layer that holds the conductor's atoms at the bulk's mean volume for an atom. The excess energy is at 0 K, over as much of the bulk crystal as its atoms make. 1 fΩ m² is 10⁻¹⁵ Ω m², and one quantum is 77.5 µS.", "structure_found_by": "It's a flat cut through the crystal. It keeps PBEsol's bulk lattice along its plane, in the shortest repeat. PBEsol relaxed all its atoms, both as cut and from a shaken start with no symmetry. The shaken one ended no lower, to within 6 meV, so PBEsol then relaxed the other. Longer repeats and other packings weren't searched, so it needn't be the lowest form, and a real film might reconstruct or break up. PBEsol's relaxation has 0.1 eV of smearing, and k-points that span 40 Å or more. With those it also tried a start with parallel moments and one with mixed signs, and larger moments where a start didn't settle. As in the bulk, it was relaxed with moments, and the lowest state was kept. The other methods start from its moments. Each method's final run also started from larger moments, whose state is taken, with no further relaxation, if it's over 3 meV lower. Another magnetic order may be lower still.", "tests": "Our sums gave free electrons' exact conductance within 1% in one, two and three dimensions, but they can miscount at a node or a small gap, usually upwards, unless the mesh there is very fine. Several metals' bulk conductances are within about 1% of those that a second code, our DFT code, gave by another method, and CoSi's and CuAl2's within 3%. A finer mesh moved most tested bulks' by at most about 1%. In seven films, of Cu, Ru, Mo, NiAl, MoP, CoSi and NbAs, a cutoff of 600 eV, 5 Å more vacuum, denser k-points or a finer mesh for the bands moved r²SCAN's conductance by at most 1.1%, its excess energy by 0.4% and its work function by 0.03 eV (0.7%). ", "lab_check": "The conductance hasn't been checked against measurements. The work functions missed our check, on 24 clean faces of ten elements, in films of 1.5 nm or more, against Derry, Kern and Worth's recommended values (as arXiv:1902.07811 quotes them). On average r²SCAN's were 0.28 eV (5.9%) off, PBEsol's 0.20 eV (4.2%) and RPBE's 0.41 eV (8.7%), mostly too low, where our mark was 5%. Their changes between faces were 38 to 43% off, against a mark of 35%, though about 89% had the right sign.", "results": {"PBEsol": {"ballistic_conductance_along": {"[011]": {"in_quanta_of_2e2_over_h_per_nm_of_width": 62.3, "per_area_of_the_cross_section_per_fOhm_m2": 1.64, "the_bulk's_per_fOhm_m2": 1.9, "over_the_bulk's": 0.862, "quanta_with_the_chemical_potential_shifted_by_eV": {"-0.2": 58.1, "-0.1": 60.1, "+0.1": 62.4, "+0.2": 54.7}, "percent_in_the_up_spin": 31, "conductivity_over_the_bulk's_if_all_states_had_one_lifetime": 0.805}, "[001]": {"in_quanta_of_2e2_over_h_per_nm_of_width": 62.7, "per_area_of_the_cross_section_per_fOhm_m2": 1.65, "the_bulk's_per_fOhm_m2": 1.94, "over_the_bulk's": 0.851, "quanta_with_the_chemical_potential_shifted_by_eV": {"-0.2": 59.2, "-0.1": 61.0, "+0.1": 62.2, "+0.2": 52.9}, "percent_in_the_up_spin": 30, "conductivity_over_the_bulk's_if_all_states_had_one_lifetime": 0.805}}, "density_of_states_at_the_chemical_potential_per_eV_and_atom_of_the_conductor": 1.69, "the_bulk's_density_of_states": 1.67, "work_function_eV": 5.05, "excess_energy_eV_per_atom": 0.116, "excess_energy_per_nominal_surface_J_m2": 2.63, "moments_in_the_atoms'_spheres_muB": {"least": 0.61, "most": 0.72, "sum": 10.8}}, "r²SCAN": {"lengths_scaled_by": 1.0049, "ballistic_conductance_along": {"[011]": {"in_quanta_of_2e2_over_h_per_nm_of_width": 59.7, "per_area_of_the_cross_section_per_fOhm_m2": 1.56, "the_bulk's_per_fOhm_m2": 1.7, "over_the_bulk's": 0.922, "quanta_with_the_chemical_potential_shifted_by_eV": {"-0.2": 55.0, "-0.1": 55.8, "+0.1": 62.1, "+0.2": 60.4}, "percent_in_the_up_spin": 35, "conductivity_over_the_bulk's_if_all_states_had_one_lifetime": 0.875}, "[001]": {"in_quanta_of_2e2_over_h_per_nm_of_width": 58.8, "per_area_of_the_cross_section_per_fOhm_m2": 1.54, "the_bulk's_per_fOhm_m2": 1.68, "over_the_bulk's": 0.916, "quanta_with_the_chemical_potential_shifted_by_eV": {"-0.2": 53.7, "-0.1": 54.8, "+0.1": 60.8, "+0.2": 57.5}, "percent_in_the_up_spin": 33, "conductivity_over_the_bulk's_if_all_states_had_one_lifetime": 0.875}}, "density_of_states_at_the_chemical_potential_per_eV_and_atom_of_the_conductor": 1.21, "the_bulk's_density_of_states": 1.2, "work_function_eV": 4.95, "excess_energy_eV_per_atom": 0.112, "excess_energy_per_nominal_surface_J_m2": 2.53, "moments_in_the_atoms'_spheres_muB": {"least": 0.74, "most": 0.81, "sum": 12.76}}, "RPBE": {"lengths_scaled_by": 1.026, "ballistic_conductance_along": {"[011]": {"in_quanta_of_2e2_over_h_per_nm_of_width": 59.4, "per_area_of_the_cross_section_per_fOhm_m2": 1.52, "the_bulk's_per_fOhm_m2": 1.74, "over_the_bulk's": 0.875, "quanta_with_the_chemical_potential_shifted_by_eV": {"-0.2": 55.8, "-0.1": 57.7, "+0.1": 60.3, "+0.2": 52.7}, "percent_in_the_up_spin": 32, "conductivity_over_the_bulk's_if_all_states_had_one_lifetime": 0.833}, "[001]": {"in_quanta_of_2e2_over_h_per_nm_of_width": 59.5, "per_area_of_the_cross_section_per_fOhm_m2": 1.53, "the_bulk's_per_fOhm_m2": 1.76, "over_the_bulk's": 0.865, "quanta_with_the_chemical_potential_shifted_by_eV": {"-0.2": 56.3, "-0.1": 57.9, "+0.1": 59.8, "+0.2": 50.3}, "percent_in_the_up_spin": 31, "conductivity_over_the_bulk's_if_all_states_had_one_lifetime": 0.833}}, "density_of_states_at_the_chemical_potential_per_eV_and_atom_of_the_conductor": 1.74, "the_bulk's_density_of_states": 1.73, "work_function_eV": 4.72, "excess_energy_eV_per_atom": 0.091, "excess_energy_per_nominal_surface_J_m2": 1.96, "moments_in_the_atoms'_spheres_muB": {"least": 0.65, "most": 0.74, "sum": 11.4}}}, "agreement_on_the_conductance_per_area": {"[011]": {"range_across_methods_as_percent_of_their_mean": 7, "it_is": "below the bulk's in every method"}, "[001]": {"range_across_methods_as_percent_of_their_mean": 8, "it_is": "below the bulk's in every method"}}, "inside_the_film": {"about": "In PBEsol. The shares of the conductance along [011] weigh each state by its projections on the atoms' spheres, which favour d orbitals.", "layers": 17, "spacings_of_the_top_layers_in_the_bulk_and_here_A": [[1.731, 1.671], [1.731, 1.745], [1.731, 1.738]], "percent_of_the_conductance_by_layer_from_the_top": [["Ni", 5.7], ["Ni", 5.6], ["Ni", 5.7], ["Ni", 6.1], ["Ni", 6.0], ["Ni", 5.9], ["Ni", 5.9], ["Ni", 6.0], ["Ni", 6.0], ["Ni", 6.0], ["Ni", 5.9], ["Ni", 5.9], ["Ni", 6.0], ["Ni", 6.1], ["Ni", 5.7], ["Ni", 5.6], ["Ni", 5.7]], "surface_states": {"about": "States with over three quarters of their weight within 5 Å of the outermost atoms. We haven't tested which of them are topological.", "percent_of_the_conductance": 1, "percent_of_the_atoms_that_lie_there": 35}}, "structure_in_PBEsol": {"repeat_A": [[2.4478, 0.0, 0.0], [0.0, 2.4478, 0.0]], "currents'_directions": {"[011]": [1.0, 0.0, 0.0], "[001]": [0.707, 0.707, 0.0]}, "atoms_A": [["Ni", 0.0, 0.0, 7.539], ["Ni", 1.224, 1.224, 9.21], ["Ni", 0.0, 0.0, 10.955], ["Ni", 1.224, 1.224, 12.693], ["Ni", 0.0, 0.0, 14.426], ["Ni", 1.224, 1.224, 16.157], ["Ni", 0.0, 0.0, 17.889], ["Ni", 1.224, 1.224, 19.619], ["Ni", 0.0, 0.0, 21.35], ["Ni", 1.224, 1.224, 23.081], ["Ni", 0.0, 0.0, 24.811], ["Ni", 1.224, 1.224, 26.543], ["Ni", 0.0, 0.0, 28.274], ["Ni", 1.224, 1.224, 30.007], ["Ni", 0.0, 0.0, 31.745], ["Ni", 1.224, 1.224, 33.49], ["Ni", 0.0, 0.0, 35.161]], "their_moments_muB": [0.72, 0.64, 0.63, 0.61, 0.63, 0.62, 0.62, 0.62, 0.62, 0.62, 0.62, 0.62, 0.63, 0.61, 0.63, 0.64, 0.72]}, "run_times": ["PBEsol relaxation of a bulk crystal, in VASP, 2 runs (1 atoms): 11 to 24 s each on 16 vCPUs (AMD EPYC, Intel Xeon).", "PBEsol bands of a bulk crystal, in VASP (1 atoms): 44 s on 16 vCPUs (AMD EPYC).", "r²SCAN relaxation of a bulk crystal, in VASP, 2 runs (1 atoms): 54 to 55 s each on 16 vCPUs (AMD EPYC, Intel Xeon).", "r²SCAN bands of a bulk crystal, in VASP (1 atoms): 229 s on 16 vCPUs (AMD EPYC).", "RPBE relaxation of a bulk crystal, in VASP, 2 runs (1 atoms): 16 to 18 s each on 16 vCPUs (AMD EPYC, Intel Xeon).", "RPBE bands of a bulk crystal, in VASP (1 atoms): 101 s on 16 vCPUs (AMD EPYC).", "PBEsol relaxation of a film, in VASP, 3 runs (17 atoms): 831 to 6,043 s each on 16 vCPUs (AMD EPYC).", "PBEsol single point of a film, in VASP, 4 runs (17 atoms): 957 to 7,670 s each on 16 vCPUs (AMD EPYC, Intel Xeon).", "PBEsol bands of a film, in VASP (17 atoms): 2,387 s on 16 vCPUs (AMD EPYC).", "PBEsol single point of a bulk crystal, in VASP (1 atoms): 72 s on 16 vCPUs (Intel Xeon).", "r²SCAN bands of a film, in VASP (17 atoms): 12,166 s on 16 vCPUs (AMD EPYC).", "r²SCAN single point of a film, in VASP (17 atoms): 7,180 s on 16 vCPUs (Intel Xeon).", "r²SCAN single point of a bulk crystal, in VASP (1 atoms): 136 s on 16 vCPUs (AMD EPYC).", "RPBE bands of a film, in VASP (17 atoms): 2,988 s on 16 vCPUs (AMD EPYC).", "RPBE single point of a film, in VASP (17 atoms): 2,816 s on 16 vCPUs (AMD EPYC).", "RPBE single point of a bulk crystal, in VASP (1 atoms): 67 s on 16 vCPUs (AMD EPYC)."]}